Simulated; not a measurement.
{"formula": "Ca2Co5B4", "space_group": "Fmmm", "property": "relaxed structure and formation energy", "method": {"name": "r²SCAN", "program": "dft", "known_error": "On alloys and other crystals with few anions or none in our tests, it missed measured formation enthalpies by 0.05 eV per atom and volumes by 1.5% on average. Its competing phases and elements may have used any of our builds. Put on one zero, their energies agreed within 0.13 meV per atom in nine of ten, but about one magnetic run in fifty ended in another state."}, "notes": ["A learned potential took the relaxation's first steps, and DFT finished it. No distortion of lower symmetry was looked for, except any that an order of spins or orbitals brings, so the crystal may be unstable against one.", "The hull is built from a list of measured and predicted phases of these elements, in the same method. Most of those were relaxed by a learned potential and then loosely by DFT, which in a few left the potential's cell as it was.", "In our tests the cohesive energies of 22 transition metals missed by 0.4 eV per atom on average, and a compound carries its elements' errors in proportion.", "The states at the Fermi level are averaged over about 0.1 eV.", "A label such as Co1 counts that element's sites, in the structure's order.", "The formation energy is relative to fcc Ca, ferromagnetic fcc Co (lower in r²SCAN than its usual form) and α-rhombohedral B.", "Our list of phases has no other structure of this formula, so none was compared.", "r²SCAN puts the magnetic metals Cr, Fe and Co too low in energy beside many of their compounds, so one that has been made can seem unstable, most of all where that element is among its competing phases. In our tests, the formation energies of CoSb, Co₂P, Zr₂Co, HfCo₂, FeGe, FeSi and Cr₃Si lay about 0.1 to 0.2 eV per atom above measured ones, but those of Pt's alloys with Cr or Fe (CrPt₃, FePt, FePt₃ and Fe₃Pt) lay about as far below."], "caution": "Some of these results are doubtful; see the notes after them.", "structure": {"cell": {"a": 5.068, "b": 9.309, "c": 10.447}, "sites": [["Ca", "8i", 0, 0, 0.3551], ["Co", "4a", 0, 0, 0], ["Co", "8e", 0.25, 0.25, 0], ["Co", "8f", 0.25, 0.25, 0.25], ["B", "16m", 0, 0.162, 0.1287]], "relaxed_in": "r²SCAN", "before_relaxation": {"source": "a calculated one from the Open Quantum Materials Database", "space_group": "Fmmm", "cell": {"a": 5.104, "b": 9.367, "c": 10.517}, "sites": [["Ca", "8i", 0, 0, 0.3546], ["Co", "4a", 0, 0, 0], ["Co", "8e", 0.25, 0.25, 0], ["Co", "8f", 0.25, 0.25, 0.25], ["B", "16m", 0, 0.1617, 0.1288]]}}, "values": {"formation_energy_eV_per_atom": -0.281, "energy_above_hull_meV_per_atom": 33, "cohesive_energy_eV_per_atom": 5.06, "band_gap_eV": 0.0, "states_at_fermi_level_per_eV_per_atom": 0.51, "unenhanced_sommerfeld_coefficient_mJ_per_K2_per_mol_of_atoms": 1.19, "density_g_per_cm3": 5.63, "volume_Å3_per_atom": 11.2, "magnetic_order": "ferromagnetic", "kind_of_order_is_decided_in_this_method": false, "net_moment_μB_per_formula_unit": 0.16, "dimensions_of_bonding": 3, "is_polar": false, "nearest_neighbours_Å": {"Co–B": 1.97, "Ca–B": 2.81}, "neighbours": {"Ca": "8 B (2 at 2.81, 4 at 2.95 and 2 at 3.15 Å), 10 Co (4 at 2.87, 2 at 2.95 and 4 at 3.05 Å) and 3 Ca (1 at 3.03 and 2 at 3.35 Å)", "Co1": "4 B at 2.02 Å, 4 Co at 2.65 Å and 4 Ca at 2.95 Å", "Co2": "4 B at 2.02 Å, 6 Co (2 at 2.53, 2 at 2.61 and 2 at 2.65 Å) and 4 Ca at 3.05 Å", "Co3": "4 B at 1.97 Å, 4 Co (2 at 2.53 and 2 at 2.61 Å) and 4 Ca at 2.87 Å", "B": "5 Co (2 at 1.97 and 3 at 2.02 Å) and 3 Ca (1 at 2.81 and 2 at 2.95 Å)"}, "lowest_mixture_of_other_formulas": [{"formula": "CaCo2B2", "space_group": "I4/mmm", "share_of_atoms": 0.909, "formation_energy_eV_per_atom": -0.346, "structure_is_from": "OQMD"}, {"formula": "Co", "share_of_atoms": 0.091}], "energy_above_that_mixture_meV_per_atom": 33}, "notes_on_the_results": {"notes": ["Its moments are too faint for the states to be ranked, so the kind of order isn't decided.", "The relaxed crystal is itself among the listed phases, one built by analogy with a form of Ca₂Rh₅B₄.", "DFT often gives a metal weak moments that the real one lacks, so this one's may not be real."]}, "run_times": {"relaxation_and_ground_state": ["The learned potential PET-OMat, first guess at the structure, which DFT may not use (11 atoms): 8 s on 4 vCPUs (AMD EPYC).", "r²SCAN single point, 2 runs (11 atoms): 10 s (8×8×8 k-mesh, light settings) and 15 s (96 k-points, spin-polarised) on 4 vCPUs (AMD EPYC).", "r²SCAN single point, 9 runs (spin-polarised): from 13 s (11 atoms, 8×8×8 k-mesh, light settings) to 36 s (22 atoms, 256 k-points, light settings) on 16 vCPUs (AMD EPYC), summing to 3.1 min.", "r²SCAN relaxation (11 atoms, 320 k-points, spin-polarised, 6 steps): 20 s on 16 vCPUs (AMD EPYC).", "r²SCAN single point with band energies (11 atoms, 768 k-points, bands at 313 k-points, spin-polarised): 44 s on 16 vCPUs (AMD EPYC).", "Together these used 69 vCPU-minutes."]}}